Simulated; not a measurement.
{"formula": "Cu2Au8In", "space_group": "C2/m", "property": "Mössbauer parameters", "of": {"nucleus": "197Au"}, "method": {"name": "r²SCAN", "program": "dft", "known_error": "Those of linear gold(I) were 11 to 38% too small, and those of square-planar gold(III) up to 1.9 mm/s off, most of all where the measured one is near zero."}, "notes": ["Spin–orbit coupling is left out, which can move the gradients at and beside Au and In. In our tests it moved some heavy elements' by next to nothing, and Bi's in Bi₂Se₃ by over half.", "Where the asymmetry is near 1, the signs and Vzz's axis say little."], "values": {"sites": {"Au1": {"isomer_shift_mm_per_s": null, "quadrupole_splitting_mm_per_s": 0.8, "Vzz_1e21_V_per_m2": 6.65, "asymmetry": 0.91, "Vzz_axis": "at 51° to its shortest bond (to Cu)"}, "Au2": {"isomer_shift_mm_per_s": null, "quadrupole_splitting_mm_per_s": 0.38, "Vzz_1e21_V_per_m2": 3.3, "asymmetry": 0.74, "Vzz_axis": "along its bonds to Au and In"}, "Au3": {"isomer_shift_mm_per_s": null, "quadrupole_splitting_mm_per_s": 1.12, "Vzz_1e21_V_per_m2": 9.3, "asymmetry": 0.94, "Vzz_axis": "at 40° to its shortest bond (to Cu)"}, "Au4": {"isomer_shift_mm_per_s": null, "quadrupole_splitting_mm_per_s": -0.55, "Vzz_1e21_V_per_m2": -5.0, "asymmetry": 0.44, "Vzz_axis": "at 48° to its shortest bond (to Cu)"}}}, "structure": {"cell": {"a": 14.368, "b": 4.139, "c": 6.573, "beta": 108.61}, "sites": [["Cu", "4i", 0.2771, 0, 0.3564], ["Au", "4i", 0.1051, 0, 0.4647], ["Au", "4i", 0.1816, 0, 0.9239], ["Au", "4i", 0.35, 0, 0.7858], ["Au", "4i", 0.4534, 0, 0.2759], ["In", "2a", 0, 0, 0]], "relaxed_in": "r²SCAN", "starting_structure": "a calculated one from the Alexandria database"}, "ground_state": {"method": "r²SCAN", "program": "dft", "energy_above_hull_meV_per_atom": 13, "magnetic_order": "none"}, "notes_on_the_results": {"notes": ["The parameters are for atoms at rest. Velocities are for the γ ray of 77.3 keV. The splitting has the sign of eQVzz, for the ground level's tabulated quadrupole moment Q of +547 mb (Stone, IAEA, INDC(NDS)-0833, 2021). A site's number counts its element's sites in the structure's order.", "At Au1 the isomer shift comes out as +0.37 mm/s.", "At Au2 the isomer shift comes out as +0.27 mm/s.", "At Au3 the isomer shift comes out as +0.59 mm/s.", "At Au4 the isomer shift comes out as +0.04 mm/s.", "By Löwdin's projections in the DFT code, Au1's d orbitals hold 9.76 electrons, and dxy + dx²−y² − (dxz + dyz)/2 − dz² is −0.01, with z along the axis of Vzz; Au3's d orbitals hold 9.75 electrons, and dxy + dx²−y² − (dxz + dyz)/2 − dz² is 0.00, with z along the axis of Vzz; Au4's d orbitals hold 9.75 electrons, and dxy + dx²−y² − (dxz + dyz)/2 − dz² is −0.02, with z along the axis of Vzz. These counts move charge from anions to cations, so they compare only between sites with like neighbours, and to about 0.03 electron. A positive imbalance makes Vzz more positive, but uneven p orbitals, which aren't counted, often outweigh it.", "The isomer shift is against a source in Pt, from the density at the nucleus by a straight line that is fitted to the measured shifts of 12 sites. It misses those by nearly a fifth of their range, so the shift isn't given as a value."]}, "run_times": {"this_property": ["r²SCAN single point with electric field gradients (11 atoms, 1,024 k-points): 60 s on 16 vCPUs (Intel Xeon).", "r²SCAN single point with electric field gradients on a coarser k-mesh as a check (11 atoms, 512 k-points): 51 s on 4 vCPUs (Intel Xeon).", "r²SCAN single point (11 atoms, 512 k-points): 24 s on 16 vCPUs (AMD EPYC).", "Together these used 26 vCPU-minutes."]}}